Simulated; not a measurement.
{"material": "amorphous SiO₂/largely crystalline HfO₂ with an oxide layer of Tm, at 10.9×10¹⁴ cations/cm²", "family": "thinner and thicker dipole layers between amorphous silica and largely crystalline hafnia", "design": {"dopant": "Tm", "codopant": null, "share": 50, "cations": 12}, "added_cations_1e14_per_cm2": {"Tm": 10.88}, "method": "Learned potentials made this structure. NEP89 quenched the two films, and PET-MAD relaxed them, and then, with every mass set to 25 u, melted the middle of the stack at 5000 K, held it at 3200 K for 4.5 ps, cooled it to 1400 K in 9 ps and then to 100 K, and relaxed it. r²SCAN in our DFT code at 500 eV (PAW, Γ point, dipole correction) then relaxed it for up to 12 steps, towards 0.12 eV/Å. Atoms tagged 0 stayed where the potentials put them, and those tagged 2 moved as one body. The undoped stacks' and crystalline oxides' values were calculated beforehand in our DFT code, with the same PAW files. A threshold shift is the vacuum step of a blank, which is the same stack with a layer of HfO₂, less this stack's. The learned potential is poor for open 4f shells, so it melted Lu in place of Tm, and only the DFT relaxation tells the two apart. There Tm is trivalent, with its 4f electrons held in the core, so their levels are left out of the gap. The blank's layer has as many cations as this one. What HSE06 adds to the blank is taken from a blank with eight. No cell was tested for whether bonds still join the silica to the hafnia.", "check_against_measurements": "At this dose the method failed its check. With La, Al and Y, mean shifts from the blank were 0.37 V off, where predicting no shift gives 0.29, though the three came out in the measured order. From the stack with no layer, which wasn't the check's zero, they were 0.20 V off. The measured values were interpolated or scaled from other doses, and the other elements and quantities are unchecked at this one. No measured shift was compared for Tm.", "limits": "There is no silicon channel, gate metal or fixed charge, and the layer was put at the interface by hand. The potentials have no explicit long-range electrostatics. PET-MAD's energies favour large dipoles more than r²SCAN's do, so it probably exaggerates differences between layers. The slab's free faces can set its gap. The melt's height is fixed by an assumed volume for each oxide, which the added thickness mostly repeats.", "note": "This is one small glass. Its step scatters from glass to glass by 0.6 to 1.2 V, depending on the layer, so only the mean of many is a prediction. A state's shares are as our DFT code divides it among the atoms, and another division would give other shares.", "caution": "Some of these results are doubtful; see the notes after them.", "zero_of_the_shifts": "The blank only adds HfO₂ to HfO₂, which should shift nothing, yet its vacuum step lies 0.41 ± 0.05 V from that of the stack with no layer, for an unknown cause. So the zero of these shifts is unsure by about that much, and those from the blank were mostly more negative than the measured ones. This layer's mean shift is negative from the blank and positive from the stack with no layer, so the calculation doesn't show which way it moves a threshold.", "threshold_shift_of_all_cells_V": {"mean": -0.392, "standard_error": 0.08, "cells": 128, "mean_from_the_stack_with_no_layer": 0.018}, "r2SCAN": {"vacuum_step_hafnia_less_silica_eV": -1.7, "slab_gap_eV": 4.057, "highest_filled_state_shares": {"O": 0.93, "Si": 0.0, "Hf": 0.02, "Tm": 0.05}, "lowest_empty_state_shares": {"O": 0.5, "Si": 0.0, "Hf": 0.48, "Tm": 0.02}, "threshold_shift_V": -0.371, "largest_force_left_eV_per_angstrom": 0.102, "dopants": {"Tm": {"effective_coordination_number": 5.19, "oxygen_bond_angstrom": 2.213, "share_of_its_oxygens_on_Si": 0.35, "share_of_its_oxygens_on_Hf": 0.63}}, "Si_O_Si_bridges": 41, "oxygens_on_one_Si": 14, "O_O_bonds": 0}, "structure_from_the_learned_potentials": {"cell_angstrom": [10.5, 10.5, 31.0], "elements": "O O O Si O O Si Si O O O O O O Si O O Si Si O O O Si O O Si Si Si Si O O O Si Si O O O O O O O O O Si O Si O O O O O O Si Si Si O Si O Si O Si O O Si O Si Si O O O O O O O Hf Hf O O O Hf O O O Hf O Hf Hf O O O O Hf O Hf O O Hf O Hf O Hf O O Hf O Hf O O O O O O Hf O O O O Hf Hf Hf O O O O O Hf O Hf O O O Hf Hf Hf O O Hf O Hf O O O O O O Tm O O O Tm O Tm Tm Tm O O Tm Tm O Tm O O O O Tm Tm O O O Tm O O O Tm", "tags": "010101000100110001111001111100000010100001110011001100111000000011110011212111122111122221111111211112222122122221112211222111121211211221221121111111111111111111111111111111", "positions_angstrom": [[1.491, 1.993, 8.97], [3.248, 2.332, 12.831], [9.067, 2.102, 5.465], [4.7, 9.012, 12.163], [9.126, 8.83, 7.622], [3.894, 0.246, 15.244], [10.117, 4.784, 8.346], [3.852, 3.66, 6.634], [1.049, 8.034, 7.689], [4.366, 8.562, 10.627], [8.272, 7.332, 5.622], [5.706, 0.946, 8.192], [7.47, 2.234, 9.833], [0.471, 10.068, 9.201], [5.2, 6.271, 7.248], [8.322, 10.027, 5.427], [3.523, 3.583, 8.194], [0.807, 0.92, 9.994], [1.613, 7.264, 16.012], [0.724, 7.084, 14.651], [0.921, 8.599, 11.976], [2.605, 4.09, 5.721], [10.39, 8.672, 8.625], [1.858, 0.765, 11.281], [9.896, 4.601, 9.905], [8.326, 1.335, 10.906], [8.268, 0.933, 13.831], [9.942, 4.862, 11.466], [1.323, 4.971, 6.096], [8.034, 4.657, 5.818], [4.728, 7.453, 6.242], [4.507, 6.543, 8.696], [7.152, 0.854, 8.943], [3.943, 8.838, 6.538], [2.303, 7.245, 10.034], [4.949, 4.838, 6.544], [0.036, 3.72, 12.441], [9.481, 3.463, 7.642], [6.614, 1.457, 5.746], [8.233, 0.871, 7.724], [0.058, 4.29, 5.356], [7.684, 10.423, 10.198], [3.873, 1.932, 10.185], [3.68, 7.808, 9.359], [1.112, 4.947, 7.724], [1.286, 8.006, 6.076], [9.938, 1.402, 10.714], [2.347, 4.016, 10.51], [4.82, 10.1, 6.111], [6.773, 6.34, 7.509], [1.549, 4.233, 14.392], [10.196, 7.644, 9.857], [9.26, 3.594, 6.025], [5.319, 1.043, 6.601], [2.782, 2.942, 9.441], [3.595, 8.752, 13.349], [3.408, 1.269, 11.568], [9.29, 6.03, 7.707], [9.034, 8.709, 5.998], [0.013, 8.662, 5.348], [8.076, 6.075, 6.625], [2.578, 8.879, 5.688], [1.52, 6.485, 5.599], [8.101, 0.973, 6.101], [6.927, 1.199, 14.657], [2.921, 9.617, 14.557], [0.94, 7.466, 10.905], [9.873, 3.791, 20.549], [3.565, 8.89, 8.117], [4.25, 2.17, 6.205], [4.558, 0.222, 12.121], [8.012, 1.768, 12.411], [6.892, 5.318, 24.945], [7.398, 4.023, 21.901], [4.18, 5.555, 25.045], [0.94, 6.846, 19.297], [0.911, 1.684, 20.11], [10.263, 8.833, 19.317], [6.381, 9.031, 18.785], [4.297, 1.652, 25.085], [8.204, 0.203, 25.087], [6.038, 8.29, 12.615], [2.334, 3.857, 21.674], [9.233, 8.759, 21.151], [2.643, 3.188, 18.188], [6.962, 7.245, 24.259], [1.398, 3.511, 23.476], [5.258, 7.268, 25.478], [10.478, 3.435, 25.064], [0.428, 10.023, 21.606], [5.659, 5.784, 17.59], [8.874, 3.735, 18.47], [2.479, 5.93, 16.336], [7.05, 0.429, 18.742], [8.217, 1.289, 22.778], [2.294, 8.255, 19.708], [9.554, 9.025, 24.88], [10.326, 6.846, 20.992], [3.839, 5.343, 21.207], [2.425, 5.55, 19.779], [1.449, 10.26, 19.745], [8.021, 8.003, 25.652], [8.307, 6.128, 23.114], [9.17, 5.054, 24.639], [5.687, 1.901, 23.652], [10.445, 0.921, 16.521], [2.711, 2.061, 24.003], [4.89, 5.342, 23.23], [10.26, 9.542, 15.83], [2.326, 4.967, 24.482], [2.975, 10.444, 25.244], [8.479, 8.958, 23.17], [6.382, 3.823, 23.497], [4.983, 4.2, 20.191], [3.316, 9.521, 22.94], [7.855, 7.203, 17.459], [10.253, 6.714, 25.125], [4.17, 8.882, 24.714], [6.513, 7.054, 19.093], [3.639, 8.536, 21.148], [4.627, 3.602, 25.559], [5.488, 10.462, 25.205], [8.015, 3.242, 24.543], [3.294, 10.396, 20.427], [4.901, 7.082, 20.505], [8.722, 5.438, 21.231], [10.299, 2.57, 17.681], [9.382, 1.747, 24.422], [4.387, 3.082, 15.882], [0.202, 0.297, 25.032], [2.69, 6.99, 22.161], [1.426, 3.623, 19.788], [6.824, 0.062, 23.579], [7.535, 5.619, 16.296], [0.321, 4.948, 18.551], [2.873, 7.295, 24.94], [1.684, 0.165, 23.511], [8.34, 6.717, 14.606], [1.29, 6.772, 23.733], [5.795, 8.716, 23.312], [0.317, 1.831, 22.916], [0.057, 5.077, 23.06], [0.832, 8.741, 23.848], [8.173, 10.318, 20.464], [1.604, 10.403, 14.009], [2.471, 4.706, 12.429], [9.519, 4.782, 16.117], [1.512, 0.237, 17.766], [7.893, 5.316, 19.376], [1.166, 4.044, 16.623], [7.327, 3.76, 17.202], [9.374, 1.657, 21.026], [1.064, 2.108, 13.687], [10.002, 5.414, 14.18], [8.634, 5.454, 12.209], [9.625, 1.57, 14.608], [6.819, 6.431, 13.144], [10.42, 8.991, 13.774], [8.595, 0.234, 17.496], [5.396, 3.65, 18.22], [5.357, 1.418, 18.131], [7.783, 7.389, 20.732], [6.213, 5.371, 14.86], [0.649, 7.421, 17.318], [4.182, 5.138, 15.263], [9.294, 8.671, 17.414], [4.21, 5.448, 13.196], [2.589, 8.539, 15.736], [8.654, 9.956, 13.372], [5.005, 1.765, 14.328], [0.668, 6.022, 11.725], [7.945, 2.224, 19.422], [1.543, 2.007, 15.779], [3.302, 1.386, 17.145]]}, "structure_after_r2SCAN": {"cell_angstrom": [10.5, 10.5, 31.0], "elements": "O O O Si O O Si Si O O O O O O Si O O Si Si O O O Si O O Si Si Si Si O O O Si Si O O O O O O O O O Si O Si O O O O O O Si Si Si O Si O Si O Si O O Si O Si Si O O O O O O O Hf Hf O O O Hf O O O Hf O Hf Hf O O O O Hf O Hf O O Hf O Hf O Hf O O Hf O Hf O O O O O O Hf O O O O Hf Hf Hf O O O O O Hf O Hf O O O Hf Hf Hf O O Hf O Hf O O O O O O Tm O O O Tm O Tm Tm Tm O O Tm Tm O Tm O O O O Tm Tm O O O Tm O O O Tm", "tags": "010101000100110001111001111100000010100001110011001100111000000011110011212111122111122221111111211112222122122221112211222111121211211221221121111111111111111111111111111111", "positions_angstrom": [[1.491, 1.993, 8.97], [3.306, 2.32, 12.845], [9.067, 2.102, 5.465], [4.69, 8.97, 12.178], [9.126, 8.83, 7.622], [3.875, 0.226, 15.252], [10.117, 4.784, 8.346], [3.852, 3.66, 6.634], [1.049, 8.034, 7.689], [4.331, 8.53, 10.64], [8.272, 7.332, 5.622], [5.706, 0.946, 8.192], [7.479, 2.23, 9.828], [0.486, 10.06, 9.21], [5.2, 6.271, 7.248], [8.322, 10.027, 5.427], [3.523, 3.583, 8.194], [0.809, 0.92, 10.004], [1.588, 7.212, 16.012], [0.74, 7.051, 14.622], [0.955, 8.559, 11.958], [2.605, 4.09, 5.721], [10.39, 8.672, 8.625], [1.859, 0.788, 11.306], [9.908, 4.567, 9.89], [8.314, 1.315, 10.908], [8.241, 0.877, 13.784], [9.957, 4.811, 11.442], [1.323, 4.971, 6.096], [8.034, 4.657, 5.818], [4.728, 7.453, 6.242], [4.507, 6.543, 8.696], [7.152, 0.854, 8.943], [3.943, 8.838, 6.538], [2.29, 7.206, 9.999], [4.949, 4.838, 6.544], [0.012, 3.654, 12.403], [9.481, 3.463, 7.642], [6.614, 1.457, 5.746], [8.233, 0.871, 7.724], [0.058, 4.29, 5.356], [7.668, 10.413, 10.191], [3.88, 1.922, 10.188], [3.666, 7.8, 9.355], [1.112, 4.947, 7.724], [1.286, 8.006, 6.076], [9.93, 1.375, 10.724], [2.39, 4.01, 10.548], [4.82, 10.1, 6.111], [6.773, 6.34, 7.509], [1.527, 4.166, 14.349], [10.194, 7.628, 9.848], [9.26, 3.594, 6.025], [5.319, 1.043, 6.601], [2.788, 2.942, 9.455], [3.594, 8.734, 13.374], [3.432, 1.254, 11.577], [9.29, 6.03, 7.707], [9.034, 8.709, 5.998], [0.013, 8.662, 5.348], [8.076, 6.075, 6.625], [2.578, 8.879, 5.688], [1.52, 6.485, 5.599], [8.101, 0.973, 6.101], [6.909, 1.092, 14.644], [2.907, 9.58, 14.583], [0.942, 7.424, 10.891], [9.69, 3.642, 20.505], [3.565, 8.89, 8.117], [4.25, 2.17, 6.205], [4.558, 0.175, 12.102], [7.967, 1.772, 12.403], [6.702, 5.13, 24.909], [7.268, 3.775, 21.906], [3.99, 5.367, 25.009], [0.707, 6.704, 19.235], [0.722, 1.521, 20.113], [10.023, 8.69, 19.242], [6.723, 8.724, 18.364], [4.107, 1.464, 25.049], [8.014, 0.015, 25.051], [6.012, 8.197, 12.602], [2.171, 3.7, 21.649], [9.042, 8.581, 21.088], [2.441, 3.039, 18.212], [6.772, 7.057, 24.223], [1.208, 3.323, 23.44], [5.068, 7.08, 25.442], [10.288, 3.247, 25.028], [0.186, 9.853, 21.55], [5.607, 5.612, 17.355], [8.819, 3.584, 18.458], [2.443, 5.868, 16.34], [7.015, 0.248, 18.663], [8.031, 1.091, 22.756], [2.035, 8.098, 19.761], [9.364, 8.837, 24.844], [10.105, 6.684, 20.952], [3.647, 5.201, 21.147], [2.202, 5.42, 19.763], [1.268, 10.108, 19.696], [7.831, 7.815, 25.616], [8.117, 5.94, 23.078], [8.98, 4.867, 24.603], [5.497, 1.714, 23.616], [10.396, 0.787, 16.484], [2.521, 1.873, 23.967], [4.7, 5.154, 23.194], [10.095, 9.424, 15.795], [2.136, 4.779, 24.446], [2.785, 10.256, 25.208], [8.289, 8.77, 23.134], [6.192, 3.635, 23.461], [4.784, 4.044, 20.162], [3.126, 9.367, 22.892], [8.096, 6.617, 17.62], [10.063, 6.527, 25.089], [3.98, 8.694, 24.678], [6.456, 6.788, 18.959], [3.459, 8.366, 21.102], [4.437, 3.414, 25.523], [5.298, 10.274, 25.169], [7.825, 3.054, 24.507], [3.133, 10.228, 20.342], [4.73, 6.966, 20.335], [8.483, 5.251, 21.202], [10.205, 2.445, 17.644], [9.192, 1.559, 24.386], [4.367, 3.025, 16.048], [0.012, 0.109, 24.996], [2.545, 6.825, 22.147], [1.26, 3.467, 19.771], [6.634, -0.126, 23.543], [7.656, 5.359, 16.122], [0.131, 4.82, 18.504], [2.683, 7.107, 24.904], [1.494, -0.023, 23.475], [8.28, 6.654, 14.585], [1.1, 6.584, 23.697], [5.605, 8.528, 23.276], [0.119, 1.655, 22.875], [-0.136, 4.888, 23.02], [0.642, 8.553, 23.812], [7.92, 10.152, 20.451], [1.571, 10.336, 14.042], [2.582, 4.705, 12.504], [9.572, 4.619, 15.93], [1.421, 0.114, 17.746], [7.436, 4.925, 19.45], [1.134, 3.949, 16.576], [7.396, 3.573, 17.085], [9.184, 1.488, 21.012], [1.058, 2.057, 13.662], [10.062, 5.382, 14.065], [8.647, 5.428, 12.162], [9.61, 1.469, 14.556], [6.755, 6.267, 13.088], [10.381, 8.946, 13.74], [8.581, 0.17, 17.482], [5.608, 3.432, 18.317], [5.3, 1.234, 18.141], [7.6, 7.163, 20.652], [6.354, 4.88, 14.689], [0.559, 7.356, 17.27], [4.354, 5.122, 15.506], [9.009, 8.506, 17.325], [4.269, 5.508, 13.36], [2.579, 8.495, 15.771], [8.622, 9.926, 13.24], [5.009, 1.809, 14.399], [0.68, 5.975, 11.714], [7.775, 2.076, 19.348], [1.505, 1.926, 15.769], [3.221, 1.306, 17.187]]}, "notes_on_the_results": {"known_limit": "Where our DFT code holds a lanthanide's 4f shell in the core, it uses pslibrary's PAW files with an added f projector. That projector was set by agreement with VASP, so a repeat in VASP isn't wholly independent. "}, "run_times": ["melt and quench of 2 cells with the learned potential PET-MAD, 64 runs (174 atoms): 3,238 to 5,021 s each on 4 vCPUs (AMD EPYC).", "r²SCAN relaxation in our DFT code, 128 runs (174 atoms): 156 to 1,093 s each on 16 vCPUs (AMD EPYC, Intel Xeon).", "HSE06 single point in our DFT code, 4 runs (174 atoms): 609 to 1,750 s each on 16 vCPUs (AMD EPYC, Intel Xeon)."]}